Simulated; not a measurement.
{"material": "amorphous SiO₂/largely crystalline HfO₂ with an oxide layer of 75% Ce and 25% Dy", "family": "dipole layers between amorphous silica and largely crystalline hafnia", "design": {"dopant": "Ce", "codopant": "Dy", "share": 25}, "added_cations_1e14_per_cm2": {"Ce": 5.44, "Dy": 1.81}, "method": "Learned potentials made this structure. NEP89 quenched the two films, and PET-MAD relaxed them, and then, with every mass set to 25 u, melted the middle of the stack at 5000 K, held it at 3200 K for 4.5 ps, cooled it to 1400 K in 9 ps and then to 100 K, and relaxed it. r²SCAN in our DFT code at 500 eV (PAW, Γ point, dipole correction) then relaxed it for up to 12 steps, towards 0.12 eV/Å. Atoms tagged 0 stayed where the potentials put them, and those tagged 2 moved as one body. The undoped stacks' and crystalline oxides' values were calculated beforehand in our DFT code, with the same PAW files. A threshold shift is the vacuum step of a blank, which is the same stack with a layer of HfO₂, less this stack's. The learned potential is poor for open 4f shells, so it melted Y in place of Dy, and only the DFT relaxation tells the two apart. There Dy is trivalent, with its 4f electrons held in the core, so their levels are left out of the gap.", "check_against_measurements": "This method missed its check: for six elements, differences between mean shifts were 0.32 V off, where 0.25 was allowed and predicting no change gives 0.44. That supports a large change's direction, and not its size. The other quantities are unchecked. No measured shift was compared for Ce. Measured with Dy alone, in other stacks: about −0.25 V from a 1 nm cap, of which an unknown share reached the interface (Van Elshocht et al., Journal of Vacuum Science and Technology B 27, 209, 2009).", "limits": "There is no silicon channel, gate metal or fixed charge, and the layer was put at the interface by hand. The potentials have no explicit long-range electrostatics. PET-MAD's energies favour large dipoles more than r²SCAN's do, so it probably exaggerates differences between layers. The slab's free faces can set its gap. The melt's height is fixed by an assumed volume for each oxide, which the added thickness mostly repeats.", "note": "This is one small glass. Its step scatters from glass to glass by 0.6 to 1.2 V, depending on the layer, so only the mean of many is a prediction. A state's shares are as our DFT code divides it among the atoms, and another division would give other shares.", "caution": "Some of these results are doubtful; see the notes after them.", "zero_of_the_shifts": "The blank only adds HfO₂ to HfO₂, which should shift nothing, yet its vacuum step lies 0.26 ± 0.05 V from that of the stack with no layer, for an unknown cause. So the zero of these shifts is unsure by about that much, and those from the blank were mostly more negative than the measured ones.", "threshold_shift_of_all_cells_V": {"mean": -0.391, "standard_error": 0.057, "cells": 126, "mean_from_the_stack_with_no_layer": -0.13}, "r2SCAN": {"vacuum_step_hafnia_less_silica_eV": -0.511, "slab_gap_eV": 1.197, "highest_filled_state_shares": {"O": 0.95, "Si": 0.0, "Hf": 0.05, "Ce": 0.0, "Dy": 0.0}, "lowest_empty_state_shares": {"O": 0.04, "Si": 0.0, "Hf": 0.0, "Ce": 0.96, "Dy": 0.0}, "threshold_shift_V": -1.129, "largest_force_left_eV_per_angstrom": 0.076, "dopants": {"Ce": {"effective_coordination_number": 4.76, "oxygen_bond_angstrom": 2.205, "share_of_its_oxygens_on_Si": 0.52, "share_of_its_oxygens_on_Hf": 0.48}, "Dy": {"effective_coordination_number": 4.67, "oxygen_bond_angstrom": 2.261, "share_of_its_oxygens_on_Si": 0.22, "share_of_its_oxygens_on_Hf": 0.67}}, "Si_O_Si_bridges": 41, "oxygens_on_one_Si": 14, "O_O_bonds": 0}, "HSE06_on_that_structure": {"vacuum_step_hafnia_less_silica_eV": -0.512, "slab_gap_eV": 2.609}, "structure_from_the_learned_potentials": {"cell_angstrom": [10.5, 10.5, 29.0], "elements": "O O Si O Si O Si O O O O Si O Si O O Si O O O O O O Si O O O O Si O O O Si Si Si O O Si O O Si O Si O O Si Si O O Si O Si Si O Si Si O O O O O O O O O O O Si O O Si Si O O Hf Hf O O O Hf Hf O O O O Hf Hf O Hf O Hf Hf O O O O O O O Hf Hf O O O O O O O O O Hf Hf O O O Hf Hf O O Hf O Hf O O O O Hf O Hf Hf O Hf Hf O O O O O Hf O Hf O O O O Ce Dy O Ce O O O Ce O Ce O O Dy O O O Ce O O Ce O O", "tags": "00001100111011010101000000110000100001011011001110101111010001100100101011122122111212212221211121221111211112211212122221222111222112221212122111111111111111111111111", "positions_angstrom": [[2.664, 7.051, 7.256], [5.564, 3.476, 7.727], [6.219, 0.589, 6.757], [2.446, 10.055, 8.667], [4.948, 2.145, 11.014], [7.073, 10.252, 10.14], [6.163, 3.412, 6.227], [1.375, 8.033, 5.223], [6.09, 10.473, 12.702], [6.732, 6.647, 9.862], [10.135, 7.473, 12.07], [8.824, 4.387, 7.045], [1.428, 0.042, 16.498], [2.015, 0.972, 15.318], [7.292, 1.156, 7.869], [8.682, 5.268, 12.563], [5.41, 6.345, 5.733], [4.073, 7.119, 9.569], [6.736, 7.254, 5.424], [10.429, 10.458, 9.449], [0.376, 8.959, 7.474], [8.032, 5.595, 7.725], [9.531, 3.603, 8.285], [0.558, 3.048, 8.307], [3.46, 4.846, 8.306], [6.916, 9.828, 6.023], [6.551, 2.269, 10.508], [4.624, 0.564, 10.632], [0.179, 8.973, 5.876], [4.008, 6.889, 5.039], [3.392, 2.081, 8.327], [5.607, 4.732, 5.409], [9.721, 6.34, 13.229], [7.649, 8.38, 6.215], [3.836, 6.4, 8.183], [9.908, 4.815, 5.904], [5.872, 1.86, 5.76], [10.491, 1.273, 10.38], [5.21, 6.528, 7.332], [1.068, 8.255, 10.033], [9.833, 0.82, 14.426], [7.77, 8.082, 7.825], [5.316, 6.99, 10.64], [9.395, 6.807, 9.601], [9.162, 8.438, 5.577], [3.307, 0.58, 7.705], [7.963, 6.8, 8.813], [9.093, 7.014, 14.581], [9.023, 1.477, 13.19], [0.934, 4.253, 5.799], [4.518, 2.412, 12.519], [4.21, 3.451, 8.591], [7.484, 1.224, 9.567], [5.413, 8.513, 11.2], [0.981, 9.404, 8.875], [5.82, 10.025, 11.182], [0.987, 2.714, 5.177], [4.322, 3.385, 10.195], [1.383, 4.032, 7.328], [1.86, 5.415, 5.165], [4.829, 0.07, 7.453], [1.201, 5.738, 10.851], [0.842, 2.588, 9.835], [2.594, 0.757, 6.25], [7.766, 3.491, 6.245], [8.905, 1.724, 10.241], [0.278, 0.039, 5.37], [2.464, 6.873, 5.636], [4.839, 5.97, 11.767], [0.528, 1.597, 7.559], [0.199, 6.943, 10.577], [1.073, 1.298, 6.029], [6.104, 0.615, 16.006], [10.331, 1.813, 18.355], [8.919, 5.262, 19.797], [2.666, 8.791, 23.54], [1.196, 8.794, 22.147], [5.053, 10.488, 20.251], [9.166, 8.802, 21.939], [2.668, 1.789, 23.539], [8.923, 8.824, 19.781], [10.314, 0.028, 20.281], [2.348, 1.838, 18.32], [1.52, 0.042, 23.961], [2.735, 0.005, 14.146], [2.667, 5.287, 23.537], [0.084, 3.54, 22.424], [7.813, 0.034, 19.77], [7.92, 5.293, 23.524], [3.965, 7.04, 23.91], [5.33, 7.042, 22.434], [6.273, 3.635, 18.604], [3.964, 0.04, 23.915], [10.306, 3.557, 20.292], [4.949, 5.335, 18.261], [8.878, 0.642, 15.733], [9.167, 1.792, 21.942], [7.8, 3.529, 20.04], [1.199, 5.29, 22.141], [5.328, 0.041, 22.437], [3.652, 5.324, 19.863], [7.498, 5.34, 18.268], [5.03, 1.884, 18.414], [2.556, 7.025, 20.154], [3.912, 8.795, 21.954], [5.013, 8.615, 18.277], [10.221, 5.153, 18.238], [5.067, 3.614, 20.305], [10.296, 9.741, 14.155], [6.442, 8.793, 22.141], [5.331, 3.54, 22.434], [1.103, 3.497, 18.578], [8.761, 3.585, 15.098], [6.444, 1.79, 22.147], [3.278, 2.0, 15.544], [0.085, 7.042, 22.423], [3.672, 1.802, 19.874], [9.217, 7.045, 23.892], [6.774, 0.039, 23.959], [7.919, 8.793, 23.526], [9.17, 5.294, 21.939], [3.655, 8.78, 19.841], [1.52, 3.542, 23.961], [9.215, 0.044, 23.902], [3.916, 1.788, 21.953], [2.56, 0.049, 20.07], [1.178, 0.12, 18.544], [2.343, 5.378, 18.23], [7.922, 1.79, 23.53], [0.082, 0.044, 22.427], [3.964, 3.537, 23.91], [6.348, 7.001, 18.674], [8.947, 1.806, 19.783], [6.444, 5.293, 22.14], [6.775, 3.545, 23.955], [1.522, 7.039, 23.955], [5.102, 7.013, 20.307], [9.215, 3.543, 23.895], [1.143, 7.034, 18.565], [3.916, 5.288, 21.954], [7.455, 2.311, 15.975], [1.198, 1.793, 22.145], [6.776, 7.043, 23.954], [2.215, 8.742, 18.373], [2.548, 3.591, 20.07], [4.925, 1.005, 14.195], [3.597, 4.091, 16.332], [2.518, 7.777, 12.752], [2.785, 5.575, 12.605], [0.7, 0.779, 11.728], [10.324, 7.066, 20.159], [0.706, 1.674, 14.628], [1.448, 9.421, 12.607], [0.551, 5.538, 13.739], [9.578, 8.638, 16.094], [1.387, 3.752, 16.553], [7.79, 7.092, 20.094], [10.34, 4.993, 15.83], [7.656, 8.495, 17.906], [6.569, 2.513, 14.123], [10.205, 9.004, 18.214], [6.201, 0.01, 18.211], [7.624, 2.025, 18.029], [5.929, 3.524, 16.562], [8.048, 3.27, 12.829], [3.377, 5.099, 14.453], [0.43, 7.119, 16.568]]}, "structure_after_r2SCAN": {"cell_angstrom": [10.5, 10.5, 29.0], "elements": "O O Si O Si O Si O O O O Si O Si O O Si O O O O O O Si O O O O Si O O O Si Si Si O O Si O O Si O Si O O Si Si O O Si O Si Si O Si Si O O O O O O O O O O O Si O O Si Si O O Hf Hf O O O Hf Hf O O O O Hf Hf O Hf O Hf Hf O O O O O O O Hf Hf O O O O O O O O O Hf Hf O O O Hf Hf O O Hf O Hf O O O O Hf O Hf Hf O Hf Hf O O O O O Hf O Hf O O O O Ce Dy O Ce O O O Ce O Ce O O Dy O O O Ce O O Ce O O", "tags": "00001100111011010101000000110000100001011011001110101111010001100100101011122122111212212221211121221111211112211212122221222111222112221212122111111111111111111111111", "positions_angstrom": [[2.664, 7.051, 7.256], [5.564, 3.476, 7.727], [6.219, 0.589, 6.757], [2.446, 10.055, 8.667], [5.065, 2.184, 11.005], [7.127, 10.263, 10.139], [6.163, 3.412, 6.227], [1.375, 8.033, 5.223], [6.262, 10.436, 12.731], [6.744, 6.632, 9.853], [10.295, 7.776, 12.036], [8.824, 4.387, 7.045], [1.575, 0.346, 16.393], [2.296, 1.177, 15.202], [7.292, 1.156, 7.869], [8.719, 5.786, 12.633], [5.41, 6.345, 5.733], [4.082, 7.116, 9.575], [6.736, 7.254, 5.424], [10.458, 10.421, 9.498], [0.376, 8.959, 7.474], [8.032, 5.595, 7.725], [9.531, 3.603, 8.285], [0.558, 3.048, 8.307], [3.46, 4.846, 8.306], [6.916, 9.828, 6.023], [6.596, 2.3, 10.379], [4.695, 0.588, 10.734], [0.179, 8.973, 5.876], [4.008, 6.889, 5.039], [3.392, 2.081, 8.327], [5.607, 4.732, 5.409], [9.849, 6.766, 13.282], [7.649, 8.38, 6.215], [3.836, 6.4, 8.183], [9.908, 4.815, 5.904], [5.872, 1.86, 5.76], [10.533, 1.282, 10.368], [5.21, 6.528, 7.332], [1.173, 8.208, 9.942], [10.198, 1.206, 14.181], [7.77, 8.082, 7.825], [5.343, 7.012, 10.631], [9.391, 6.861, 9.638], [9.162, 8.438, 5.577], [3.307, 0.58, 7.705], [7.978, 6.808, 8.813], [9.326, 7.524, 14.618], [9.451, 1.983, 12.975], [0.934, 4.253, 5.799], [4.78, 2.499, 12.538], [4.21, 3.451, 8.591], [7.533, 1.221, 9.539], [5.448, 8.523, 11.178], [0.996, 9.396, 8.862], [5.912, 10.041, 11.212], [0.987, 2.714, 5.177], [4.332, 3.377, 10.196], [1.383, 4.032, 7.328], [1.86, 5.415, 5.165], [4.829, 0.07, 7.453], [1.126, 5.769, 10.92], [0.87, 2.608, 9.824], [2.594, 0.757, 6.25], [7.766, 3.491, 6.245], [8.961, 1.706, 10.173], [0.278, 0.039, 5.37], [2.464, 6.873, 5.636], [4.889, 5.98, 11.758], [0.528, 1.597, 7.559], [0.216, 7.03, 10.585], [1.073, 1.298, 6.029], [6.476, 0.919, 15.997], [10.654, 2.204, 18.316], [9.233, 5.674, 19.753], [3.004, 9.2, 23.482], [1.534, 9.203, 22.088], [5.379, 10.892, 20.187], [9.504, 9.211, 21.881], [3.006, 2.198, 23.481], [9.245, 9.221, 19.744], [10.662, 0.423, 20.215], [2.679, 2.243, 18.229], [1.858, 0.452, 23.902], [3.012, 0.144, 14.101], [3.005, 5.696, 23.479], [0.422, 3.95, 22.366], [8.152, 0.45, 19.755], [8.258, 5.702, 23.466], [4.303, 7.449, 23.851], [5.668, 7.451, 22.376], [6.598, 4.039, 18.516], [4.302, 0.45, 23.857], [10.621, 3.974, 20.228], [5.294, 5.72, 18.199], [9.238, 1.073, 15.494], [9.505, 2.201, 21.884], [8.114, 3.934, 19.956], [1.537, 5.699, 22.083], [5.666, 0.45, 22.378], [3.993, 5.708, 19.8], [7.842, 5.752, 18.186], [5.355, 2.296, 18.349], [2.88, 7.412, 20.068], [4.25, 9.204, 21.896], [5.326, 9.009, 18.227], [10.551, 5.582, 18.196], [5.402, 4.022, 20.232], [10.603, 10.102, 13.974], [6.78, 9.202, 22.082], [5.669, 3.95, 22.375], [1.413, 3.891, 18.551], [8.971, 4.014, 15.002], [6.782, 2.199, 22.089], [3.577, 2.152, 15.513], [0.423, 7.451, 22.364], [4.005, 2.211, 19.816], [9.555, 7.454, 23.834], [7.112, 0.449, 23.9], [8.257, 9.202, 23.467], [9.508, 5.703, 21.881], [3.976, 9.173, 19.785], [1.858, 3.951, 23.902], [9.553, 0.454, 23.844], [4.254, 2.198, 21.895], [2.892, 0.459, 20.004], [1.495, 0.52, 18.512], [2.667, 5.731, 18.159], [8.26, 2.2, 23.472], [0.42, 0.454, 22.369], [4.302, 3.946, 23.851], [6.672, 7.404, 18.62], [9.267, 2.214, 19.741], [6.782, 5.702, 22.081], [7.113, 3.954, 23.897], [1.86, 7.448, 23.897], [5.424, 7.41, 20.242], [9.553, 3.952, 23.837], [1.483, 7.416, 18.507], [4.254, 5.697, 21.895], [7.75, 2.626, 15.916], [1.536, 2.202, 22.086], [7.114, 7.453, 23.895], [2.532, 9.15, 18.312], [2.868, 3.981, 20.019], [5.241, 1.141, 14.198], [3.833, 4.256, 16.303], [2.69, 7.836, 12.712], [2.822, 5.634, 12.582], [0.895, 0.824, 11.649], [10.649, 7.482, 20.088], [1.108, 1.99, 14.425], [1.752, 9.55, 12.496], [0.643, 5.882, 13.751], [9.983, 9.154, 16.049], [1.604, 4.101, 16.492], [8.104, 7.487, 20.051], [10.576, 5.409, 15.878], [7.976, 8.938, 17.904], [6.921, 2.664, 14.019], [10.52, 9.423, 18.159], [6.539, 0.389, 18.214], [7.977, 2.409, 17.947], [6.237, 3.856, 16.45], [8.286, 3.736, 12.877], [3.502, 5.147, 14.4], [0.773, 7.543, 16.494]]}, "notes_on_the_results": {"known_limit": "Where our DFT code holds a lanthanide's 4f shell in the core, it uses pslibrary's PAW files with an added f projector. That projector was set by agreement with VASP, so a repeat in VASP isn't wholly independent. "}, "run_times": ["melt and quench of 2 cells with the learned potential PET-MAD, 64 runs (167 atoms): 2,269 to 6,037 s each on 4 vCPUs (AMD EPYC, Intel Xeon).", "r²SCAN relaxation in our DFT code, 127 runs (167 atoms): 453 to 4,989 s each on 16 vCPUs (AMD EPYC, Intel Xeon).", "HSE06 single point in our DFT code, 4 runs (167 atoms): 740 to 1,771 s each on 16 vCPUs (Intel Xeon).", "r²SCAN relaxation in our DFT code, with no result as it passed its time limit: 21,604 s on 16 vCPUs (Intel Xeon)."]}